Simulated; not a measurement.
{"formula": "Y5ScMg4", "space_group": "P4/mmm", "property": "surface energy and work function", "of": {"face": "(1 0 1)", "termination": "YMg, with YMg at 0.73 Å and YSc at 1.47 Å beneath it as cut"}, "method": {"name": "r²SCAN on a slab", "program": "dft", "known_error": "In our r²SCAN tests on four faces of Fe and Ni, work functions were 0.25 to 1.0 eV too low, and Fe's mean surface energy matched measurement; other magnets' are untested."}, "notes": ["The slab was started in the crystal's magnetic order, and no other was tried at the face.", "The surface stress is rough: in our test on one face of a metal, it went from 0.8 to 1.9 N/m with the mesh and the thickness.", "The moments are sizes, for each element's outermost atoms, however deep those lie. Each is within a sphere whose radius is about 0.4 of its atom's shortest bond, so a change in that bond at the face changes the value by that alone.", "The cut breaks 21.0 Y–Mg (3.29 to 3.32 Å), 6.6 Y–Y (3.75 Å), 5.3 Y–Sc (3.38 Å) and 1.3 Sc–Sc (3.75 Å) bonds per nm², for the two new faces together.", "The slab is bare and stoichiometric. A learned potential (PET-OMat) chose its cut and starting positions, from which r²SCAN relaxed it. A reconstruction may have been missed, and no other thickness was tried.", "The remaining notes are on the crystal's structure and ground state.", "r²SCAN can give a metal moments that are too large, or that the real one lacks, and can choose the wrong order."], "structure": {"cell": {"a": 3.753, "c": 19.921}, "sites": [["Y", "1a", 0, 0, 0], ["Y", "2g", 0, 0, 0.1957], ["Y", "2g", 0, 0, 0.3947], ["Sc", "1d", 0.5, 0.5, 0.5], ["Mg", "2h", 0.5, 0.5, 0.0982], ["Mg", "2h", 0.5, 0.5, 0.2949]], "relaxed_in": "r²SCAN", "starting_structure": "a calculated one from the Alexandria database", "slab": {"atoms": 60, "thickness_A": 11.1, "surface_cell": {"a": 3.75, "b": 40.54, "gamma": 90.0}}}, "values": {"surface_energy_J_per_m2": 1.04, "work_function_eV": 3.21, "tensile_surface_stress_averaged_over_directions_N_per_m": 1.5, "outer_atoms_move_out_from_slab_middle_A": {"Y": -0.15, "Mg": -0.11}, "moment_within_spheres_of_topmost_atoms_μB": {"Sc": 0.21}, "their_moment_within_spheres_in_the_crystal_μB": {"Sc": 0.4}}, "ground_state": {"method": "r²SCAN", "program": "dft", "energy_above_hull_meV_per_atom": 21, "magnetic_order": "antiferromagnetic"}, "notes_on_the_results": {"notes": ["Another cut of this face gives 1.06 J/m²."]}, "run_times": {"this_property": ["The learned potential PET-OMat, first guess at the structure, which DFT may not use (20 atoms): 12 s on 4 vCPUs (AMD EPYC).", "The learned potential PET-OMat, screening and relaxations of candidate slabs, 4 runs: from 24 s (at most 96 atoms, 1 face) to 3.2 min (at most 96 atoms, 11 faces) on 16 vCPUs (Intel Xeon), summing to 5.4 min.", "r²SCAN relaxation in a fixed cell, 8 runs (spin-polarised, cell with vacuum): from 3.5 min (20 atoms, 100 k-points, 4 steps) to 55 min (60 atoms, 10 k-points, 6 steps) on 16 vCPUs (Intel Xeon), summing to 2.1 h.", "r²SCAN single point, 9 runs (spin-polarised): from 81 s (20 atoms, 450 k-points) to 40 min (60 atoms, 30 k-points, cell with vacuum) on 16 vCPUs (Intel Xeon), summing to 1.9 h.", "Together these used 66 vCPU-hours.", "These runs were for 6 cuts of its faces together."]}}